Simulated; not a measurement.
{"property": "how strain changes a hop's barrier", "host": "hcp Ru", "formula": "Ru", "defect": "Ga on a site of Ru paired with a vacancy of Ru", "symbol": "Ga_Ru–v_Ru", "method": "Plane-wave PAW DFT, in a supercell of 96 sites with 4×4×4 k-points, Methfessel–Paxton smearing of 0.2 eV and the defect's own symmetry, at 0 K and without vibrations, dispersion or spin–orbit coupling. The starts are the lowest form and the highest saddle of the lowest path for long-range travel that a search with elastic bands had found in r²SCAN, without strain and with an older build. That path keeps the vacancy within 3.8 Å of the guest. PBEsol relaxed the atoms to 0.005 eV/Å without strain, and to 0.01 at each strain of the series. The saddle, to twice those forces, came from a minimum-mode search on 2×2×2 k-points that tested its curvature and order once but not its ends, and was mostly followed by relaxations across that mode and our own Newton steps along it. r²SCAN and RPBE each moved the atoms again, without strain. Each method has its own lattice and elastic constants, and its cutoff's middle is 390 eV in PBEsol, 450 eV in r²SCAN and 390 eV in RPBE. Each relaxed cell was searched for lower electronic states of that symmetry. A strained one starts from the unstrained structure and magnetic order, so another form may come lower under strain. Dipoles come from the stress less the perfect supercell's, averaged over the defect's own symmetry.", "known_error": "This kind missed its check against measurements. The main methods missed five measured migration volumes, all small and four of them in metals, by 93% of their mean size on average, and one in its sign. PBEsol came within 15% on average of ten activation volumes of diffusion in Cu, Ag, Au and Al, but those are mostly the vacancy's formation. Five interstitials' anisotropies at rest in bcc metals came within 4% on average, though four were measured only as one range. No compound or saddle's anisotropy was checked. The k-mesh suits the barrier and the migration volume, in which its error mostly cancels, but is coarse for each state's own relaxation volume and dipole. ", "definitions": "Strain and stress are positive in tension. The conventional cell's a lies along x and its b in the plane of x and y, and tensors are listed as xx, yy, zz, yz, xz and xy. The elastic dipole is minus the formation energy's slope in the strain, with the atoms' chemical potentials fixed. The relaxation volume is that energy's slope in the pressure, where 1 Å³ is 6.24 meV/GPa. It's the crystal's change of volume at a fixed number of sites. An atom's listed neighbours are only its nearest, and may leave out bonds that are over about a tenth longer. So these volumes and the series leave out the new site that a vacancy's atom may take elsewhere, which its formation volume and enthalpy would include. The barrier is the saddle's energy over the lowest form's, which needn't lie beside it, and leaves out the defect's formation. The migration dipole is the saddle's less the mean over the lowest form's orientations, and a positive migration volume means that pressure raises the barrier. Under biaxial strain the crystal is a film on the named plane with a free face, and under uniaxial stress a bar along the named direction with free sides, both by linear elasticity. Slopes are for the printed orientation under each equivalent plane or direction. The series takes at each sign the one that lowers the energy most, as if the defect could turn, and does so for the form and the saddle separately, so it gives the easiest copy of this hop, which needn't be enough for long-range travel. The barrier's slopes hold only while a strain splits the lowest form's orientations by less than kT.", "notes": ["In this host the slopes under biaxial strain or uniaxial stress may depend on the k-mesh. In three of eight repeats on a finer k-mesh in non-cubic metals, a single defect's slope under biaxial strain or uniaxial stress moved by 12 to 17%, while its volume held.", "Another form lay within 0.15 eV of the lowest, and could fall below it under strain.", "Another path's top lay within 0.15 eV of this saddle, and could come lower under strain."], "host_crystal": {"space_group": "P6_3/mmc", "a_b_c_Å": {"PBEsol": [2.691, 2.691, 4.247], "r²SCAN": [2.704, 2.704, 4.262], "RPBE": [2.734, 2.734, 4.312]}, "volume_per_atom_Å3": {"PBEsol": 13.32, "r²SCAN": 13.49, "RPBE": 13.96}, "bulk_modulus_GPa": {"PBEsol": 347, "r²SCAN": 338, "RPBE": 296}, "elastic_constants_in_PBEsol_GPa": {"C11": 630, "C12": 203, "C13": 189, "C33": 711, "C44": 209, "C66": 214}}, "lowest_form": {"structure_in_PBEsol": {"point_group_within_0.04_Å": "m", "in_words": "One Ga has 11 Ru at 2.61 to 2.76 Å, and lies on a site of Ru, which in the perfect crystal has 12 neighbours at a mean 2.66 Å. A site of Ru, which in the perfect crystal has 12 neighbours at a mean 2.66 Å, is empty, with 1 Ga at 2.55 Å and 11 Ru at 2.60 to 2.69 Å from its middle.", "nearest_atoms_Å": ["Ga -0.65 0.38 -1.03", "Ru 0.66 -1.90 3.14", "Ru 1.97 0.38 3.14", "Ru -0.69 1.95 1.06", "Ru -2.03 -0.37 1.06", "Ru -0.67 0.39 3.15", "Ru 0.67 -1.92 -1.09", "Ru 2.00 0.38 -1.09", "Ru 0.65 -0.38 -3.25", "Ru 2.00 -2.70 1.03", "Ru 3.34 -0.38 1.03", "Ru 2.00 1.95 1.03", "Ru -0.68 -2.71 1.03", "Ru 0.67 2.74 -1.08", "Ru -2.04 -1.95 -1.08", "Ru -0.70 1.95 -3.24", "Ru -2.04 -0.37 -3.24", "Ru -2.06 2.75 -1.10", "Ru -3.41 0.41 -1.10"]}, "Bader_charges_and_volumes_in_PBEsol": "Ga +0.42 e and 11.9 Å³", "elastic_dipole_eV": {"PBEsol": [-8.0, -8.0, -4.0, -0.3, 0.5, 0.0], "r²SCAN": [-7.9, -7.8, -4.0, -0.4, 0.6, 0.0], "RPBE": [-6.3, -6.3, -2.5, -0.2, 0.4, 0.0]}, "relaxation_volume_Å3": {"PBEsol": -3.1, "r²SCAN": -3.2, "RPBE": -2.8}}, "saddle": {"structure_in_PBEsol": {"point_group_within_0.04_Å": "m", "in_words": "One Ga has 8 Ru at 2.43 to 2.68 Å, and lies 0.16 Å from a site of Ru, which in the perfect crystal has 12 neighbours at a mean 2.66 Å. One Ru lies between the sites, with 3 Ru at 2.40 to 2.50 Å and 1 Ga at 2.43 Å. A site of Ru, which in the perfect crystal has 12 neighbours at a mean 2.66 Å, is empty, with 10 Ru at 2.55 to 2.87 Å and 1 Ga at 2.77 Å from its middle. A site of Ru, which in the perfect crystal has 12 neighbours at a mean 2.66 Å, is empty, with 10 Ru at 2.55 to 2.87 Å and 1 Ga at 2.76 Å from its middle.", "nearest_atoms_Å": ["Ga -0.59 -0.34 -1.68", "Ru 0.28 0.16 0.53", "Ru 2.35 1.36 0.56", "Ru -0.54 -0.31 2.81", "Ru -1.89 -1.09 0.60", "Ru -1.89 -1.09 -3.73", "Ru 2.12 -0.29 2.63", "Ru 0.81 1.98 2.63", "Ru -1.82 2.04 -1.53", "Ru 0.85 -2.60 -1.53", "Ru 2.16 -0.28 -1.50", "Ru 0.84 2.01 -1.50", "Ru 0.84 -1.07 -3.72", "Ru -0.51 1.27 -3.72", "Ru -1.83 2.03 2.69", "Ru 0.84 -2.60 2.69", "Ru -3.24 -0.29 -1.54", "Ru -1.88 -2.66 -1.54", "Ru -3.18 1.27 0.57", "Ru -0.49 -3.39 0.57"]}, "Bader_charges_and_volumes_in_PBEsol": "Ga +0.40 e and 11.0 Å³; Ru -0.02 e and 16.3 Å³", "elastic_dipole_eV": {"PBEsol": [-0.5, -6.7, -0.3, -0.5, -0.9, 5.3], "r²SCAN": [-0.4, -5.9, -0.1, -0.4, -0.7, 4.8], "RPBE": [0.6, -4.8, 1.2, -0.4, -0.8, 4.6]}, "relaxation_volume_Å3": {"PBEsol": -1.2, "r²SCAN": -1.1, "RPBE": -0.6}}, "hop": {"largest_moves_between_its_ends": "Ru by (1.4, -2.4, 0.0) Å", "barrier_eV": {"PBEsol": 2.23, "r²SCAN": 2.15, "RPBE": 2.02}, "migration_dipole_eV": {"PBEsol": [7.5, 1.3, 3.8, -0.5, -0.9, 5.3], "r²SCAN": [7.5, 1.9, 3.9, -0.4, -0.7, 4.8], "RPBE": [6.9, 1.5, 3.7, -0.4, -0.8, 4.6]}, "migration_volume_Å3": {"PBEsol": 1.9, "r²SCAN": 2.1, "RPBE": 2.2}, "slopes_of_the_barrier": {"meV_per_%_of_biaxial_strain": {"(0 0 1)": {"PBEsol": -68, "r²SCAN": -73, "RPBE": -65}}, "meV_per_%_of_strain_under_uniaxial_stress": {"[1 0 0], [1 1 0]": {"PBEsol": -64, "r²SCAN": -62, "RPBE": -58}, "[0 1 0]": {"PBEsol": 52, "r²SCAN": 43, "RPBE": 43}}}, "classical_rates_with_an_assumed_prefactor_of_1e13_per_s": {"at_400_°C": {"log10_of_hops_per_s": {"PBEsol": -3.7, "r²SCAN": -3.1, "RPBE": -2.1}, "factor_at_1_GPa_of_pressure": {"PBEsol": 0.81, "r²SCAN": 0.8, "RPBE": 0.79}, "range_of_the_methods_in_decades": 1.6}}}, "agreement_of_the_methods": "Each of the defect's volumes and slopes has 3 methods. Of the 6 that aren't close to zero, they agree on every sign, and their range is a median 12% of the largest size.", "series_in_PBEsol": {"hydrostatic_pressure": {"volume_change_%": [-1.5, 0.0, 1.5], "pressure_GPa": [5.41, 0.0, -5.01], "lowest_form": {"mean_distance_from_Ga_to_its_11_nearest_Ru_Å": [2.671, 2.688, 2.705], "mean_distance_from_an_empty_site_of_Ru_to_its_neighbours_Å": [2.626, 2.644, 2.662]}, "saddle": {"mean_distance_from_Ga_to_its_8_nearest_Ru_Å": [2.588, 2.605, 2.622], "mean_distance_from_an_empty_site_of_Ru_to_its_neighbours_less_any_that_has_left_its_site_Å": [2.667, 2.683, 2.7]}, "barrier_eV": [2.293, 2.229, 2.166]}, "biaxial_strain_on_(0 0 1)": {"strain_%": [-2.0, -1.0, 0.0, 1.0, 2.0], "stress_GPa": [-16.55, -7.79, 0.0, 6.87, 12.88], "volume_change_per_unit_strain": 1.47, "lowest_form": {"mean_distance_from_Ga_to_its_11_nearest_Ru_Å": [2.654, 2.671, 2.688, 2.706, 2.724], "mean_distance_from_an_empty_site_of_Ru_to_its_neighbours_Å": [2.612, 2.628, 2.644, 2.66, 2.677]}, "saddle": {"mean_distance_from_Ga_to_its_8_nearest_Ru_Å": [2.578, 2.591, 2.605, 2.619, 2.633], "mean_distance_from_an_empty_site_of_Ru_to_its_neighbours_less_any_that_has_left_its_site_Å": [2.656, 2.67, 2.683, 2.697, 2.712]}, "barrier_eV": [2.345, 2.292, 2.229, 2.156, 2.075]}, "uniaxial_stress_along_[1 0 0]_unless_another_is_named": {"strain_%": [-1.0, 0.0, 1.0], "stress_GPa": [-5.65, 0.0, 5.15], "volume_change_per_unit_strain": 0.54, "lowest_form": {"mean_distance_from_Ga_to_its_11_nearest_Ru_Å": [2.681, 2.688, 2.695], "mean_distance_from_an_empty_site_of_Ru_to_its_neighbours_Å": [2.638, 2.644, 2.649]}, "saddle": {"direction": ["[0 1 0]", null, "[1 0 0]"], "mean_distance_from_Ga_to_its_8_nearest_Ru_Å": [2.596, 2.605, 2.608], "mean_distance_from_an_empty_site_of_Ru_to_its_neighbours_less_any_that_has_left_its_site_Å": [2.679, 2.683, 2.689]}, "barrier_eV": [2.174, 2.229, 2.162]}}, "run_times": ["PBEsol relaxation and search for lower states of the perfect supercell, in the DFT code (96 atoms): 56 s on 32 vCPUs (AMD EPYC).", "PBEsol relaxation and search for lower states, in the DFT code (95 atoms): 476 s on 32 vCPUs (AMD EPYC).", "PBEsol relaxations and searches for lower states under strain of the perfect supercell, in the DFT code, 4 runs (96 atoms): 111 to 219 s each on 32 vCPUs (AMD EPYC).", "PBEsol relaxations and searches for lower states under strain, in the DFT code, 3 runs (95 atoms): 918 to 1,708 s each on 32 vCPUs (AMD EPYC).", "PBEsol saddle search, in the DFT code (95 atoms): 367 s on 32 vCPUs (AMD EPYC).", "PBEsol saddle search and search for lower states, in the DFT code (95 atoms): 399 s on 32 vCPUs (AMD EPYC).", "PBEsol saddle searches and searches for lower states under strain, in the DFT code, 3 runs (95 atoms): 882 to 1,743 s each on 32 vCPUs (AMD EPYC).", "r²SCAN relaxation and search for lower states of the perfect supercell, in the DFT code (96 atoms): 87 s on 32 vCPUs (AMD EPYC).", "r²SCAN relaxation and search for lower states, in the DFT code (95 atoms): 716 s on 32 vCPUs (AMD EPYC).", "r²SCAN saddle search and search for lower states, in the DFT code (95 atoms): 983 s on 32 vCPUs (AMD EPYC).", "RPBE relaxation and search for lower states of the perfect supercell, in the DFT code (96 atoms): 60 s on 32 vCPUs (AMD EPYC).", "RPBE relaxation and search for lower states, in the DFT code (95 atoms): 415 s on 32 vCPUs (AMD EPYC).", "RPBE saddle search and search for lower states, in the DFT code (95 atoms): 455 s on 32 vCPUs (AMD EPYC)."]}